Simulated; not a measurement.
{"formula": "Sr2Ag5Ga2", "space_group": "P4/mmm", "property": "electric field gradients and quadrupole couplings", "method": {"name": "r²SCAN", "program": "dft", "known_error": "In our tests on 74 crystals, 83 quadrupole couplings of various elements lay typically 10% from the measured ones, and within 25% four times in five, though small ones can be far off."}, "notes": ["The gradients are for atoms at rest. Vzz is the tensor's principal value of largest size. A coupling is the size of eQVzz/h, for the isotope's tabulated quadrupole moment Q (Stone, IAEA, INDC(NDS)-0833, 2021). A site's number counts its element's sites in the structure's order."], "caution": "Some of these results are doubtful; see the notes after them.", "structure": {"cell": {"a": 4.713, "c": 9.018}, "sites": [["Sr", "1a", 0, 0, 0], ["Sr", "1b", 0, 0, 0.5], ["Ag", "1c", 0.5, 0.5, 0], ["Ag", "4i", 0, 0.5, 0.2293], ["Ga", "2h", 0.5, 0.5, 0.3552]], "relaxed_in": "r²SCAN", "starting_structure": "a calculated one from the Alexandria database"}, "values": {"sites": {"Sr1": {"Vzz_1e21_V_per_m2": 2.8, "asymmetry": 0.0, "isotope": "87Sr", "quadrupole_coupling_size_MHz": 20.7, "highest_NQR_line_MHz": 3.44}, "Sr2": {"Vzz_1e21_V_per_m2": -0.96, "asymmetry": 0.0, "isotope": "87Sr", "quadrupole_coupling_size_MHz": 7.06, "highest_NQR_line_MHz": 1.18}, "Ag1": {"Vzz_1e21_V_per_m2": -3.78, "asymmetry": 0.0}, "Ag2": {"Vzz_1e21_V_per_m2": -10.5, "asymmetry": 0.21}, "Ga": {"Vzz_1e21_V_per_m2": 3.87, "asymmetry": 0.0, "Vzz_axis": "along c (towards a neighbouring Ga)", "isotope": "69Ga", "quadrupole_coupling_size_MHz": 16.0, "highest_NQR_line_MHz": 8.01}}}, "ground_state": {"method": "r²SCAN", "program": "dft", "energy_above_hull_meV_per_atom": 120, "magnetic_order": "none"}, "notes_on_the_results": {"notes": ["By Löwdin's projections, Ga's p orbital along the axis of Vzz holds 0.80 electrons, and the two across it 0.93 each on average. These counts move charge from anions to cations, so they compare only between sites with like neighbours, and to about 0.03 electron. In our tests an imbalance of under 0.2 electron followed the gradient poorly.", "At Sr1, Sr2, Ag1 and Ag2, a coarser mesh of k-points may change the gradient by up to a quarter, or by 0.04 × 10²¹ V/m² where it is small."]}, "run_times": {"this_property": ["r²SCAN single point with electric field gradients (9 atoms, 1,944 k-points): 22 s on 16 vCPUs (AMD EPYC).", "r²SCAN single point with electric field gradients (9 atoms, 968 k-points): 30 s on 4 vCPUs (AMD EPYC).", "r²SCAN single point (9 atoms, 432 k-points): 25 s on 4 vCPUs (AMD EPYC).", "Together these used 9.5 vCPU-minutes."]}}